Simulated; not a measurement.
{"formula": "Ga3Al", "space_group": "Cmmm", "property": "surface energy and work function", "of": {"face": "(0 1 0)", "terminations": ["half a plane of Ga, with GaAl at 2.00 Å beneath it as cut", "half a plane of Ga, with GaAl at 2.01 Å beneath it as cut"]}, "method": {"name": "r²SCAN on a slab", "program": "dft", "known_error": "In our r²SCAN tests, work functions were 0.2 eV too low on average and up to 0.7 (37 faces of 16 crystals), and five elements' mean surface energies within 21% of measurement; compounds' are untested."}, "notes": ["The surface stress is rough: in our test on one face of a metal, it went from 0.8 to 1.9 N/m with the mesh and the thickness.", "The cut leaves half of one plane on each side, and a face that ends in a whole plane can have very different values.", "The cut breaks 29.3 Ga–Ga (2.88 to 2.90 Å) and 23.4 Ga–Al (2.88 Å) bonds per nm², for the two new faces together.", "The slab's two sides differ, so its energy and stress are their means, and any pair of numbers is in the order of the terminations.", "The slab is bare and stoichiometric. A learned potential (PET-OMat) chose its cut and starting positions, from which r²SCAN relaxed it, with its middle held. A reconstruction may have been missed, and no other thickness was tried."], "structure": {"cell": {"a": 5.8, "b": 8.022, "c": 2.947}, "sites": [["Ga", "2a", 0, 0, 0], ["Ga", "4f", 0.25, 0.25, 0.5], ["Al", "2b", 0.5, 0, 0]], "relaxed_in": "r²SCAN", "starting_structure": "a calculated one from the Alexandria database", "slab": {"atoms": 32, "thickness_A": 16.0, "surface_cell": {"a": 2.95, "b": 11.6, "gamma": 90.0}}}, "values": {"mean_surface_energy_J_per_m2": 0.58, "work_function_eV": [4.35, 4.35], "mean_tensile_surface_stress_averaged_over_directions_N_per_m": 1.9, "outer_atoms_move_out_from_slab_middle_A": [{"Ga": -0.18}, {"Ga": -0.17}]}, "ground_state": {"method": "r²SCAN", "program": "dft", "energy_above_hull_meV_per_atom": 126, "magnetic_order": "none"}, "notes_on_the_results": {"notes": ["Another cut of this face gives 0.57 J/m², as the mean of its two sides.", "Another cut of this face gives 0.59 J/m²."]}, "run_times": {"this_property": ["The learned potential PET-OMat, first guess at the structure, which DFT may not use (4 atoms): 12 s on 4 vCPUs (AMD EPYC).", "The learned potential PET-OMat, screening and relaxations of candidate slabs, 3 runs (at most 112 atoms): from 29 s (1 face) to 2.8 min (12 faces) on 16 vCPUs (AMD EPYC), summing to 3.8 min.", "r²SCAN relaxation in a fixed cell, 5 runs (cell with vacuum): from 9 s (12 atoms, 104 k-points, 4 steps) to 58 s (32 atoms, 52 k-points, 6 steps) on 16 vCPUs, summing to 3.2 min.", "r²SCAN single point, 6 runs: from 17 s (8 atoms, 1,615 k-points) to 49 s (28 atoms, 100 k-points, cell with vacuum) on 16 vCPUs, summing to 3.1 min.", "r²SCAN single point, 3 runs (4 atoms): from 32 s (2,800 k-points) to 35 s (3,230 k-points) on 4 vCPUs (Intel Xeon), summing to 1.7 min.", "Together these used 2.8 vCPU-hours.", "These runs were for 5 cuts of its faces together."]}}